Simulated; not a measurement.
{"material": "β-Al₀.₅In₀.₂₅Ga₁.₂₅O₃/β-Al₀.₇₅Ga₁.₂₅O₃ on β-Al₀.₅In₀.₂₅Ga₁.₂₅O₃(001)", "family": "junctions of β-Ga₂O₃'s alloys", "design": {"substrate": "beta-Al0.5In0.25Ga1.25O3", "face": "001", "first": "beta-Al0.5In0.25Ga1.25O3", "second": "beta-Al0.75Ga1.25O3"}, "junction": "β-Al₀.₅In₀.₂₅Ga₁.₂₅O₃/β-Al₀.₇₅Ga₁.₂₅O₃ on β-Al₀.₅In₀.₂₅Ga₁.₂₅O₃(001)", "structure": "β-gallia", "substrate": "β-Al₀.₅In₀.₂₅Ga₁.₂₅O₃", "face": "(001)", "method": {"program": "dft", "version": "0.2.0 for most permittivities and relaxations of superlattices", "settings": "PAW at 520 eV. Each layer is relaxed in r²SCAN as a strained bulk crystal. Its band edges are those of a dielectric-dependent hybrid, which is PBE0 with its share of exact exchange set once to the inverse of the layer's electronic permittivity in r²SCAN. r²SCAN adds the shifts from a finer k-mesh and from spin–orbit coupling. The potentials at the atoms of an r²SCAN superlattice line up the two layers, whose middles are held while the interfaces relax, and the barriers are the mean of its two interfaces'."}, "check_against_measurements": {"summary": "The barrier for electrons was compared with 10 measured junctions of β-(Al,Ga)₂O₃ on β-Ga₂O₃ (Bhuiyan et al., 2020, 2021 and 2023; Wakabayashi et al., 2018), each a valence offset from photoemission plus measured gaps, with up to 52% Al, which was rounded to eighths. Its mean error was 0.07 eV in a value and 0.12 eV in a change between two junctions, but nine of the ten come from one laboratory and are uncertain by 0.15 to 0.2 eV, and four are on (100), which isn't offered here since its calculated value depends by up to 0.2 eV on where the alloy's cell is cut. The barrier for holes, on which the type of alignment rests, failed its check, and the face's effect, alloys with In or more Al, other substrates and the gaps are unchecked.", "properties": {"barrier for electrons": {"bar": "met", "least_change_taken_as_resolved": "0.2 eV"}}, "failed": {"barrier for holes": "an error in a change of 0.133 eV, against a bar of 0.06 and 0.125 for predicting no change"}}, "warnings": "An alloy is one small ordered cell, the interfaces are undoped, and the atoms don't vibrate. Whether a layer could be grown, or would relax its strain, separate or take another structure, is untested.", "definitions": "The barrier for electrons is the second layer's conduction edge less the first's, and that for holes is the first's valence edge less the second's. Of the four methods, the last is the result, and the only one that the check against measurements speaks of. The substrate only sets the lattice in the plane. Strain is positive under tension, against a lattice that in an alloy is interpolated linearly between calculated ones.", "barriers_from_the_first_layer_into_the_second_eV": {"r²SCAN": {"electrons": 0.371, "holes": 0.007}, "HSE06": {"electrons": 0.379, "holes": 0.024}, "dielectric-dependent hybrid": {"electrons": 0.418, "holes": 0.088}, "that hybrid with spin–orbit coupling": {"electrons": 0.418, "holes": 0.088}}, "calculated_alignment": "between straddling and staggered, as one barrier is under 0.1 eV", "layers": [{"material": "β-Al₀.₅In₀.₂₅Ga₁.₂₅O₃", "is_an_ordered_model_of_an_alloy": true, "strains_along_the_cell_vectors_in_the_plane_percent": [0.0, 0.0], "principal_strains_in_the_plane_percent": [-0.0, -0.0], "strain_along_the_growth_percent": 0.21, "mean_bonds_A": {"In–O": 2.136, "Al–O": 1.959, "Ga–O": 2.0, "Ga–O in tetrahedra": 1.848}, "electronic_permittivity_r2scan": 3.6, "share_of_exact_exchange": 0.278, "orbitals_of_the_edges_r2scan": {"valence": {"O 2p": 0.983, "Ga 3d": 0.009}, "conduction": {"O 2s": 0.293, "O 2p": 0.064, "In 5s": 0.135, "Al 3s": 0.077, "Ga 4s": 0.417, "Ga 4p": 0.008}}, "gap_eV": {"r²SCAN": 3.0, "HSE06": 4.1, "dielectric-dependent hybrid": 5.104, "that hybrid with spin–orbit coupling": 5.105}, "structure_before_relaxing_A": {"symbols": ["O", "O", "O", "O", "O", "O", "O", "O", "O", "O", "O", "O", "In", "Al", "Ga", "Al", "Ga", "Ga", "Ga", "Ga"], "cell": [[12.324, 0.0, 0.0], [0.0, 3.054, 0.0], [-1.345803, 0.0, 5.656095]], "positions": [[1.885422, 0.0, 0.62217], [8.047422, 1.527, 0.62217], [5.766833, 0.0, 1.453616], [11.928833, 1.527, 1.453616], [9.603832, 0.0, 2.471714], [3.441832, 1.527, 2.471714], [1.374365, 0.0, 3.184381], [7.536365, 1.527, 3.184381], [5.211364, 0.0, 4.202479], [-0.950636, 1.527, 4.202479], [9.092775, 0.0, 5.033925], [2.930775, 1.527, 5.033925], [7.711258, 0.0, 1.776014], [1.549258, 1.527, 1.776014], [3.266939, 0.0, 3.880081], [9.428939, 1.527, 3.880081], [10.93895, 0.0, 1.159499], [4.77695, 1.527, 1.159499], [0.039247, 0.0, 4.496596], [6.201247, 1.527, 4.496596]]}, "structure_after_relaxing_A": {"symbols": ["O", "O", "O", "O", "O", "O", "O", "O", "O", "O", "O", "O", "In", "Al", "Ga", "Al", "Ga", "Ga", "Ga", "Ga"], "cell": [[12.324, 0.0, 0.0], [0.0, 3.054, 0.0], [-1.359849, 0.0, 5.667762]], "positions": [[1.830222, -0.0, 0.669733], [8.116457, 1.527, 0.48028], [5.604048, -0.0, 1.37637], [12.005804, 1.527, 1.488882], [9.742717, 0.0, 2.602324], [3.31416, 1.527, 2.415688], [1.324118, -0.0, 3.151851], [7.640486, 1.527, 3.358929], [5.148751, -0.0, 4.127637], [-0.947633, 1.527, 4.258797], [9.253909, 0.0, 5.078506], [2.866158, 1.527, 4.970337], [7.69747, -0.0, 1.81717], [1.495562, 1.527, 1.787469], [3.204988, -0.0, 3.816988], [9.537588, 1.527, 3.981693], [11.011238, 0.0, 1.214052], [4.618577, 1.527, 1.088569], [0.041475, 0.0, 4.537378], [6.135412, 1.527, 4.454961]]}}, {"material": "β-Al₀.₇₅Ga₁.₂₅O₃", "is_an_ordered_model_of_an_alloy": true, "strains_along_the_cell_vectors_in_the_plane_percent": [1.97, 2.11], "principal_strains_in_the_plane_percent": [1.97, 2.11], "strain_along_the_growth_percent": -1.19, "mean_bonds_A": {"Al–O": 1.957, "Ga–O": 2.007, "Ga–O in tetrahedra": 1.855}, "electronic_permittivity_r2scan": 3.48, "share_of_exact_exchange": 0.287, "orbitals_of_the_edges_r2scan": {"valence": {"O 2p": 0.985, "Ga 3d": 0.01}, "conduction": {"O 2s": 0.304, "O 2p": 0.051, "Al 3s": 0.138, "Ga 4s": 0.5, "Ga 4p": 0.006}}, "gap_eV": {"r²SCAN": 3.378, "HSE06": 4.502, "dielectric-dependent hybrid": 5.611, "that hybrid with spin–orbit coupling": 5.611}, "structure_before_relaxing_A": {"symbols": ["O", "O", "O", "O", "O", "O", "O", "O", "O", "O", "O", "O", "Al", "Al", "Al", "Ga", "Ga", "Ga", "Ga", "Ga"], "cell": [[12.324, 0.0, 0.0], [0.0, 3.054, 0.0], [-1.361845, 0.0, 5.502961]], "positions": [[1.883657, 0.0, 0.605326], [8.045657, 1.527, 0.605326], [5.76271, 0.0, 1.414261], [11.92471, 1.527, 1.414261], [9.596822, 0.0, 2.404794], [3.434822, 1.527, 2.404794], [1.365333, 0.0, 3.098167], [7.527333, 1.527, 3.098167], [5.199445, 0.0, 4.0887], [-0.962555, 1.527, 4.0887], [9.078498, 0.0, 4.897635], [2.916498, 1.527, 4.897635], [7.706221, 0.0, 1.72793], [1.544221, 1.527, 1.72793], [3.255934, 0.0, 3.775031], [9.417934, 1.527, 3.775031], [10.935662, 0.0, 1.128107], [4.773662, 1.527, 1.128107], [0.026493, 0.0, 4.374854], [6.188493, 1.527, 4.374854]]}, "structure_after_relaxing_A": {"symbols": ["O", "O", "O", "O", "O", "O", "O", "O", "O", "O", "O", "O", "Al", "Al", "Al", "Ga", "Ga", "Ga", "Ga", "Ga"], "cell": [[12.324, 0.0, 0.0], [0.0, 3.054, 0.0], [-1.429906, 0.0, 5.503733]], "positions": [[1.823643, 0.0, 0.655757], [7.934807, 1.527, 0.618768], [5.790706, 0.0, 1.426505], [11.995921, 1.527, 1.457257], [9.511182, -0.0, 2.351731], [3.367556, 1.527, 2.390018], [1.39003, 0.0, 3.115677], [7.473613, 1.527, 3.076581], [5.066635, -0.0, 4.050543], [-1.011095, 1.527, 4.076853], [9.06033, 0.0, 4.921649], [2.921153, 1.527, 4.860358], [7.653621, -0.0, 1.714045], [1.539747, 1.527, 1.750041], [3.215907, -0.0, 3.762132], [9.374011, 1.527, 3.772323], [10.982071, 0.0, 1.182497], [4.781369, 1.527, 1.141707], [-0.008315, 0.0, 4.37331], [6.078052, 1.527, 4.339579]]}}], "superlattice": {"thicknesses_A": {"β-Al₀.₅In₀.₂₅Ga₁.₂₅O₃": 14.2, "β-Al₀.₇₅Ga₁.₂₅O₃": 13.8}, "atoms_held": [1, 4, 7, 10, 13, 16, 19, 21, 23, 25, 26, 28, 31, 34, 37, 39, 41, 44, 46, 48, 51, 53, 54, 56, 58, 60, 63, 66, 69, 72, 75, 78, 80, 82, 85, 88, 91, 93, 95, 98], "structure_before_relaxing_A": {"symbols": ["O", "O", "O", "O", "O", "O", "O", "O", "O", "O", "O", "O", "O", "O", "O", "O", "O", "O", "O", "O", "O", "O", "O", "O", "O", "O", "O", "O", "O", "O", "In", "In", "In", "Al", "Al", "Al", "Ga", "Ga", "Al", "Al", "Ga", "Ga", "Ga", "Ga", "Ga", "Ga", "Ga", "Ga", "Ga", "Ga", "O", "O", "O", "O", "O", "O", "O", "O", "O", "O", "O", "O", "O", "O", "O", "O", "O", "O", "O", "O", "O", "O", "O", "O", "O", "O", "O", "O", "O", "O", "Al", "Al", "Al", "Al", "Al", "Al", "Al", "Ga", "Ga", "Ga", "Ga", "Ga", "Ga", "Ga", "Ga", "Ga", "Ga", "Ga", "Ga", "Ga"], "cell": [[12.324, 0.0, 0.0], [0.0, 3.054, 0.0], [5.349612, 0.0, 27.928738]], "positions": [[1.830222, 0.0, 0.669733], [12.794373, 0.0, 6.337495], [11.434524, 0.0, 12.005257], [8.116457, 1.527, 0.48028], [6.756608, 1.527, 6.148042], [5.396759, 1.527, 11.815804], [5.604048, 0.0, 1.37637], [4.244199, 0.0, 7.044132], [2.88435, 0.0, 12.711894], [12.005804, 1.527, 1.488882], [10.645955, 1.527, 7.156644], [9.286106, 1.527, 12.824406], [9.742717, 0.0, 2.602324], [8.382868, 0.0, 8.270086], [7.023019, 0.0, 13.937848], [3.31416, 1.527, 2.415688], [1.954311, 1.527, 8.08345], [12.918462, 1.527, 13.751212], [1.324118, 0.0, 3.151851], [12.288269, 0.0, 8.819613], [7.640486, 1.527, 3.358929], [6.280637, 1.527, 9.026691], [5.148751, 0.0, 4.127637], [3.788902, 0.0, 9.795399], [11.376367, 1.527, 4.258797], [10.016518, 1.527, 9.926559], [9.253909, 0.0, 5.078506], [7.89406, 0.0, 10.746268], [2.866158, 1.527, 4.970337], [13.830309, 1.527, 10.638099], [7.69747, 0.0, 1.81717], [6.337621, 0.0, 7.484932], [4.977772, 0.0, 13.152694], [1.495562, 1.527, 1.787469], [12.459713, 1.527, 7.455231], [11.099864, 1.527, 13.122993], [3.204988, 0.0, 3.816988], [1.845139, 0.0, 9.48475], [9.537588, 1.527, 3.981693], [8.177739, 1.527, 9.649455], [11.011238, 0.0, 1.214052], [9.651389, 0.0, 6.881814], [8.29154, 0.0, 12.549576], [4.618577, 1.527, 1.088569], [3.258728, 1.527, 6.756331], [14.222879, 1.527, 12.424093], [12.365475, 0.0, 4.537378], [11.005626, 0.0, 10.20514], [6.135412, 1.527, 4.454961], [4.775563, 1.527, 10.122723], [10.033067, 0.0, 17.577028], [8.603161, 0.0, 23.080761], [3.820231, 1.527, 17.540039], [14.714325, 1.527, 23.043772], [14.00013, 0.0, 18.347776], [12.570224, 0.0, 23.851509], [7.881345, 1.527, 18.378528], [6.451439, 1.527, 23.882261], [5.396606, 0.0, 19.273002], [16.2907, 0.0, 24.776735], [11.57698, 1.527, 19.311289], [10.147074, 1.527, 24.815022], [11.02936, 0.0, 14.533215], [9.599454, 0.0, 20.036948], [8.169548, 0.0, 25.540681], [4.788943, 1.527, 14.494119], [15.683037, 1.527, 19.997852], [14.253131, 1.527, 25.501585], [14.705965, 0.0, 15.468081], [13.276059, 0.0, 20.971814], [11.846153, 0.0, 26.475547], [8.628235, 1.527, 15.494391], [7.198329, 1.527, 20.998124], [5.768423, 1.527, 26.501857], [6.37566, 0.0, 16.339187], [4.945754, 0.0, 21.84292], [15.839848, 0.0, 27.346653], [12.560483, 1.527, 16.277896], [11.130577, 1.527, 21.781629], [9.700671, 1.527, 27.285362], [15.863045, 0.0, 18.635316], [14.433139, 0.0, 24.139049], [9.749171, 1.527, 18.671312], [8.319265, 1.527, 24.175045], [12.855237, 0.0, 15.17967], [11.425331, 0.0, 20.683403], [9.995425, 0.0, 26.187136], [6.689341, 1.527, 15.189861], [5.259435, 1.527, 20.693594], [16.153529, 1.527, 26.197327], [6.867495, 0.0, 18.103768], [5.437589, 0.0, 23.607501], [12.990793, 1.527, 18.062978], [11.560887, 1.527, 23.566711], [9.631015, 0.0, 15.790848], [8.201109, 0.0, 21.294581], [6.771203, 0.0, 26.798314], [3.393382, 1.527, 15.757117], [14.287476, 1.527, 21.26085], [12.85757, 1.527, 26.764583]]}, "structure_after_relaxing_A": {"symbols": ["O", "O", "O", "O", "O", "O", "O", "O", "O", "O", "O", "O", "O", "O", "O", "O", "O", "O", "O", "O", "O", "O", "O", "O", "O", "O", "O", "O", "O", "O", "In", "In", "In", "Al", "Al", "Al", "Ga", "Ga", "Al", "Al", "Ga", "Ga", "Ga", "Ga", "Ga", "Ga", "Ga", "Ga", "Ga", "Ga", "O", "O", "O", "O", "O", "O", "O", "O", "O", "O", "O", "O", "O", "O", "O", "O", "O", "O", "O", "O", "O", "O", "O", "O", "O", "O", "O", "O", "O", "O", "Al", "Al", "Al", "Al", "Al", "Al", "Al", "Ga", "Ga", "Ga", "Ga", "Ga", "Ga", "Ga", "Ga", "Ga", "Ga", "Ga", "Ga", "Ga"], "cell": [[12.324, 0.0, 0.0], [0.0, 3.054, 0.0], [5.349612, 0.0, 27.928738]], "positions": [[1.844539, 0.0, 0.6963], [12.794373, 0.0, 6.337495], [11.462593, 0.0, 12.002195], [8.121549, 1.527, 0.451685], [6.756608, 1.527, 6.148042], [5.38232, 1.527, 11.799592], [5.606383, 0.0, 1.426438], [4.244199, 0.0, 7.044132], [2.840165, -0.0, 12.671621], [12.018935, 1.527, 1.487514], [10.645955, 1.527, 7.156644], [9.319503, 1.527, 12.823535], [9.740781, 0.0, 2.611437], [8.382868, 0.0, 8.270086], [6.989038, -0.0, 13.835178], [3.321145, 1.527, 2.428073], [1.954311, 1.527, 8.08345], [12.928366, 1.527, 13.791289], [1.325929, 0.0, 3.159157], [12.288269, 0.0, 8.819613], [7.640171, 1.527, 3.350914], [6.280637, 1.527, 9.026691], [5.146048, 0.0, 4.150585], [3.788902, 0.0, 9.795399], [11.374887, 1.527, 4.253975], [10.016518, 1.527, 9.926559], [9.253909, 0.0, 5.078506], [7.901215, 0.0, 10.73662], [2.866158, 1.527, 4.970337], [13.808025, 1.527, 10.627295], [7.705267, -0.0, 1.792533], [6.337621, 0.0, 7.484932], [4.91286, -0.0, 13.114733], [1.508155, 1.527, 1.810801], [12.459713, 1.527, 7.455231], [11.140498, 1.527, 13.122451], [3.214945, 0.0, 3.823778], [1.845139, 0.0, 9.48475], [9.527359, 1.527, 3.984744], [8.177739, 1.527, 9.649455], [11.01991, 0.0, 1.250618], [9.651389, 0.0, 6.881814], [8.320641, 0.0, 12.52155], [4.634645, 1.527, 1.103361], [3.258728, 1.527, 6.756331], [14.18312, 1.527, 12.41726], [12.365475, 0.0, 4.537378], [11.011704, 0.0, 10.200476], [6.135412, 1.527, 4.454961], [4.771146, 1.527, 10.109729], [10.052418, 0.0, 17.588727], [8.603161, 0.0, 23.080761], [3.802332, 1.527, 17.550474], [14.714325, 1.527, 23.043772], [14.00013, 0.0, 18.347776], [12.573435, 0.0, 23.863904], [7.881345, 1.527, 18.378528], [6.44679, 1.527, 23.871995], [5.396606, 0.0, 19.273002], [16.301612, 0.0, 24.794587], [11.57698, 1.527, 19.311289], [10.139012, 1.527, 24.80221], [11.006413, -0.0, 14.497292], [9.599454, 0.0, 20.036948], [8.150717, -0.0, 25.525974], [4.793655, 1.527, 14.643308], [15.683037, 1.527, 19.997852], [14.270578, 1.527, 25.483651], [14.67293, -0.0, 15.424782], [13.276059, 0.0, 20.971814], [11.808219, -0.0, 26.472078], [8.685866, 1.527, 15.527033], [7.198329, 1.527, 20.998124], [5.792114, 1.527, 26.518148], [6.424054, 0.0, 16.355485], [4.945754, 0.0, 21.84292], [15.891857, 0.0, 27.394498], [12.546323, 1.527, 16.266617], [11.130577, 1.527, 21.781629], [9.636682, 1.527, 27.242406], [15.863045, 0.0, 18.635316], [14.45616, 0.0, 24.140998], [9.749171, 1.527, 18.671312], [8.302638, 1.527, 24.171175], [12.813756, -0.0, 15.147856], [11.425331, 0.0, 20.683403], [9.962658, -0.0, 26.158379], [6.778359, 1.527, 15.228263], [5.259435, 1.527, 20.693594], [16.170619, 1.527, 26.242286], [6.87476, 0.0, 18.119963], [5.437589, 0.0, 23.607501], [12.981978, 1.527, 18.058056], [11.560887, 1.527, 23.566711], [9.66499, 0.0, 15.79954], [8.201109, 0.0, 21.294581], [6.784698, 0.0, 26.833757], [3.327677, 1.527, 15.793099], [14.287476, 1.527, 21.26085], [12.838011, 1.527, 26.680067]]}}, "run_times": ["r²SCAN relaxation of a strained layer in the DFT code, 2 runs (20 atoms): 56 to 73 s each on 16 vCPUs (Intel Xeon).", "r²SCAN bands and permittivity of a strained layer in the DFT code, 2 runs (20 atoms): 71 to 144 s each on 16 vCPUs (AMD EPYC, Intel Xeon).", "r²SCAN, HSE06, dielectric-dependent hybrid and spin–orbit levels of a strained layer in the DFT code, 2 runs (20 atoms): 77 to 94 s each on 16 vCPUs (AMD EPYC).", "r²SCAN relaxation of the superlattice (100 atoms): 143 s on 16 vCPUs (Intel Xeon)."]}